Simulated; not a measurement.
{"formula": "La3Zn8Ga3", "space_group": "C2/m", "property": "Bader charges", "method": {"name": "r²SCAN, with Bader's analysis of the density", "program": "our DFT code", "known_error": "In our tests on over 100 crystals, our DFT code's and VASP's mean charges of an element differed by 0.01 e in the median, and by about 0.3 e at most, in perchlorates, where our DFT code's match a calculation with all the electrons."}, "notes": ["Sites are numbered by element in the order of the structure's list, and are given only where an element's atoms differ by 0.05 e or more.", "A Bader charge is not an oxidation state: in a salt it's usually smaller, and in an alloy it also counts how the atoms share the space.", "Our own script averages the atoms' charges, and gives any maximum of the density on a bond between two like atoms of a non-metal or metalloid to those atoms.", "Electrons between the atoms, as in an electride, count as an atom's unless the density has a maximum there."], "structure": {"cell": {"a": 16.177, "b": 4.448, "c": 9.299, "beta": 125.04}, "sites": [["La", "2a", 0, 0, 0], ["La", "4i", 0.3057, 0, 0.3044], ["Zn", "4i", 0.1429, 0, 0.8693], ["Zn", "4i", 0.1495, 0, 0.4228], ["Zn", "4i", 0.3397, 0, 0.9802], ["Zn", "4i", 0.4988, 0, 0.29], ["Ga", "2c", 0, 0, 0.5], ["Ga", "4i", 0.3435, 0, 0.7137]], "relaxed_in": "r²SCAN", "starting_structure": "a calculated one from the Alexandria database"}, "values": {"mean_charges_e": {"La": 1.4, "Zn": -0.31, "Ga": -0.58}, "charges_of_unlike_sites_e": {"La1": 1.44, "La2": 1.38, "Zn1": -0.37, "Zn2": -0.29, "Zn3": -0.4, "Zn4": -0.17, "Ga1": -0.49, "Ga2": -0.63}, "mean_basin_volumes_Å3": {"La": 22.3, "Zn": 18.0, "Ga": 21.0}}, "ground_state": {"method": "r²SCAN", "program": "our DFT code", "energy_above_hull_meV_per_atom": 63, "magnetic_order": "none"}, "run_times": {"this_property": ["Our DFT code, r²SCAN single point with Bader charges (14 atoms, 324 k-points): 19 s on 16 vCPUs (AMD EPYC)."]}}